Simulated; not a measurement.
{"formula": "Ca4FeSn8", "space_group": "Pmm2", "property": "relaxed structure and formation energy", "method": {"name": "r²SCAN", "program": "dft", "known_error": "On magnetic metals in our tests, it missed measured formation enthalpies by 0.08 eV per atom and volumes by 2% on average. Its competing phases and elements may have used any of our builds. Put on one zero, their energies agreed within 0.13 meV per atom in nine of ten, but about one magnetic run in fifty ended in another state."}, "notes": ["A learned potential took the relaxation's first steps, and DFT finished it. No distortion of lower symmetry was looked for, except any that an order of spins or orbitals brings, so the crystal may be unstable against one.", "The values with spin–orbit coupling rest on a further run, with no atom moved and the spins started along c. All the others leave it out.", "The hull is built from a list of measured and predicted phases of these elements, in the same method. Most of those were relaxed by a learned potential and then loosely by DFT, which in a few left the potential's cell as it was.", "In our tests the cohesive energies of 22 transition metals missed by 0.4 eV per atom on average, and a compound carries its elements' errors in proportion.", "The states at the Fermi level are averaged over about 0.1 eV.", "A label such as Ca1 counts that element's sites, in the structure's order.", "Our list of phases has no other structure of this formula, so none was compared.", "r²SCAN puts the magnetic metals Cr, Fe and Co too low in energy beside many of their compounds, so one that has been made can seem unstable, most of all where that element is among its competing phases. In our tests, the formation energies of CoSb, Co₂P, Zr₂Co, HfCo₂, FeGe, FeSi and Cr₃Si lay about 0.1 to 0.2 eV per atom above measured ones, but those of Pt's alloys with Cr or Fe (CrPt₃, FePt, FePt₃ and Fe₃Pt) lay about as far below. r²SCAN puts grey tin, the reference for Sn, about 0.1 eV per atom too far below white tin, the metal (against the real difference in Mehl et al., arXiv:2010.07168). So a metal's formation energy can be about 0.1 eV too high for each Sn atom, as our fit to measured intermetallics also finds, with a wide scatter. That changes its energy above the hull only where elemental Sn is a competing phase.", "r²SCAN can give a metal moments that are too large, or that the real one lacks, and can choose the wrong order."], "values": {"formation_energy_eV_per_atom": -0.372, "energy_above_hull_meV_per_atom": 134, "cohesive_energy_eV_per_atom": 3.38, "band_gap_eV": 0.0, "states_at_fermi_level_per_eV_per_atom": 0.55, "unenhanced_sommerfeld_coefficient_mJ_per_K2_per_mol_of_atoms": 1.3, "density_g_per_cm3": 5.6, "volume_Å3_per_atom": 26.6, "magnetic_order": "antiferromagnetic", "kind_of_order_is_decided_in_this_method": true, "net_moment_μB_per_formula_unit": 0.0, "formation_energy_with_spin_orbit_eV_per_atom": -0.373, "band_gap_with_spin_orbit_eV": 0.0, "states_at_fermi_level_with_spin_orbit_per_eV_per_atom": 0.55, "dimensions_of_bonding": 3, "is_polar": true, "nearest_neighbours_Å": {"Fe–Sn": 2.51, "Sn–Sn": 2.96, "Ca–Sn": 3.25}, "neighbours": {"Ca1": "10 Sn at 3.25 to 3.47 Å, 1 Fe at 3.44 Å and 2 Ca at 3.78 Å", "Ca2 and Ca3": "10 Sn at 3.28 to 3.44 Å and 2 Ca at 3.78 to 4.05 Å", "Ca4": "10 Sn at 3.39 to 3.71 Å, 4 Fe at 3.62 Å and 2 Ca at 4.05 Å", "Fe": "5 Sn (2 at 2.51, 1 at 2.56 and 2 at 2.60 Å) and 5 Ca (1 at 3.44 and 4 at 3.62 Å)", "Sn1": "6 Sn (4 at 3.25 and 2 at 3.68 Å) and 4 Ca (2 at 3.37 and 2 at 3.40 Å)", "Sn2": "1 Fe at 2.56 Å, 2 Sn at 2.96 Å and 6 Ca (2 at 3.35 and 4 at 3.39 Å)", "Sn3": "4 Sn (2 at 3.06 and 2 at 3.64 Å) and 6 Ca (4 at 3.28 and 2 at 3.47 Å)", "Sn4": "2 Fe at 2.60 Å (128° apart), 6 Sn (4 at 3.25 and 2 at 3.59 Å) and 4 Ca (2 at 3.27 and 2 at 3.55 Å)", "Sn5": "4 Sn (2 at 2.96 and 2 at 3.68 Å) and 6 Ca (4 at 3.28 and 2 at 3.71 Å)", "Sn6": "2 Fe at 2.51 Å (128° apart), 4 Ca (2 at 3.25 and 2 at 3.57 Å) and 6 Sn (4 at 3.25 and 2 at 3.67 Å)", "Sn7": "6 Sn (2 at 3.06, 2 at 3.59 and 2 at 3.67 Å) and 6 Ca (4 at 3.29 and 2 at 3.44 Å)", "Sn8": "6 Sn (4 at 3.25 and 2 at 3.64 Å) and 4 Ca (2 at 3.34 and 2 at 3.43 Å)"}, "lowest_mixture_of_other_formulas": [{"formula": "CaSn2", "space_group": "R-3m", "share_of_atoms": 0.923, "formation_energy_eV_per_atom": -0.548, "structure_is_by_analogy": true}, {"formula": "Fe", "share_of_atoms": 0.077}], "energy_above_that_mixture_meV_per_atom": 134}, "structure": {"cell": {"a": 4.516, "b": 4.67, "c": 16.394}, "sites": [["Ca", "1a", 0, 0, 0], ["Ca", "1b", 0, 0.5, 0.4881], ["Ca", "1c", 0.5, 0, 0.1851], ["Ca", "1d", 0.5, 0.5, 0.6933], ["Fe", "1a", 0, 0, 0.7904], ["Sn", "1a", 0, 0, 0.3402], ["Sn", "1a", 0, 0, 0.6345], ["Sn", "1b", 0, 0.5, 0.1568], ["Sn", "1b", 0, 0.5, 0.8603], ["Sn", "1c", 0.5, 0, 0.5173], ["Sn", "1c", 0.5, 0, 0.8578], ["Sn", "1d", 0.5, 0.5, 0.0306], ["Sn", "1d", 0.5, 0.5, 0.3305]], "relaxed_in": "r²SCAN", "before_relaxation": {"source": "a calculated one from the Alexandria database", "space_group": "Pmm2", "cell": {"a": 4.569, "b": 4.709, "c": 16.16}, "sites": [["Ca", "1a", 0, 0, 0], ["Ca", "1b", 0, 0.5, 0.4884], ["Ca", "1c", 0.5, 0, 0.1809], ["Ca", "1d", 0.5, 0.5, 0.6927], ["Fe", "1a", 0, 0, 0.7936], ["Sn", "1a", 0, 0, 0.3385], ["Sn", "1a", 0, 0, 0.6372], ["Sn", "1b", 0, 0.5, 0.1575], ["Sn", "1b", 0, 0.5, 0.8569], ["Sn", "1c", 0.5, 0, 0.514], ["Sn", "1c", 0.5, 0, 0.8553], ["Sn", "1d", 0.5, 0.5, 0.0232], ["Sn", "1d", 0.5, 0.5, 0.3286]]}}, "notes_on_the_results": {"notes": ["The formation energy is relative to fcc Ca, ferromagnetic bcc Fe and grey Sn."]}, "run_times": {"relaxation_and_ground_state": ["The learned potential PET-OMat, first guess at the structure, which DFT may not use (13 atoms): 13 s on 4 vCPUs (AMD EPYC).", "r²SCAN single point, 4 runs (13 atoms): from 37 s (32 k-points, spin-polarised) to 2.2 min (80 k-points, spin-polarised, light settings) on 4 vCPUs (Intel Xeon), summing to 4.8 min.", "r²SCAN single point, 16 runs (spin-polarised): from 27 s (13 atoms, 112 k-points, light settings) to 97 s (26 atoms, 128 k-points) on 16 vCPUs (Intel Xeon), summing to 11 min.", "r²SCAN relaxation, 3 runs (spin-polarised, 5 steps): from 74 s (13 atoms, 112 k-points) to 2.1 min (13 atoms, 256 k-points) on 16 vCPUs (Intel Xeon), summing to 4.8 min.", "r²SCAN single point with band energies (26 atoms, 128 k-points, bands at 83 k-points, spin-polarised): 4.0 min on 16 vCPUs (Intel Xeon).", "r²SCAN single point with density of states (26 atoms, 35 k-points, 280-point k-mesh for the density of states, spin-polarised): 2.4 min on 16 vCPUs (Intel Xeon).", "r²SCAN+SOC single point with density of states (26 atoms, 35 k-points, 280-point k-mesh for the density of states): 5.8 min on 16 vCPUs (Intel Xeon).", "Together these used 7.9 vCPU-hours."]}}